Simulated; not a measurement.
{"material": "amorphous Hf₄₈Ti₂₂Al₁₅La₁₅ oxide", "family": "amorphous high-κ oxides", "design": {"base": "Hf", "second": "La", "second_percent": 15, "third": "Ti", "third_percent": 22, "fourth": "Al", "fourth_percent": 15, "nitrogen": 0}, "nominal_atomic_percent": {"Al": 5.26, "Hf": 16.84, "La": 5.26, "O": 64.91, "Ti": 7.72}, "method": "One cell of this glass, which learned potentials quenched from the melt and DFT then relaxed. One cell's values scatter about the glass's. Springs kept the hot anions from pairing. So fast a quench leaves more disorder than a real glass has, and the composition may really crystallise or unmix. VASP then calculated the cells in r²SCAN+rVV10 at one k-point, without spin. A cell counts as relaxed if no force is over 0.15 eV/Å. A learned potential proposes how the ions follow a strain or a field, and directions in which it slides are pinned. That can leave one cell's modulus a fifth too high. The moduli are Voigt's averages, an upper bound. Neighbours are counted within 1.32 times the cation's usual distance to its three nearest anions, and their means are over the cations. The mean bond length averages each kind of bond's median. The formation energy is from the elements' crystals and molecules, whose runs had their own cutoff and k-meshes, with no correction. The electrons' responses are plain r²SCAN's. The spectrum is of independent electrons on a finer mesh, with the empty bands raised by HSE06's shift. Tauc's line is fitted where α is 30,000 to 200,000 per cm, and no gap is given where it ends well below the cells' lowest transitions. The index is at 633 nm, from ε∞ in a finite field, with that spectrum's dispersion.", "check_against_measurements": {"summary": "Against measurements on dense films and bulk glasses of oxides and oxynitrides, this method's mean error, and its root-mean-square error in a change, were: density 1% low and 5% (45 cases); Young's modulus 18% low and 21% (29 cases); index 1% high and 3% (34 cases); dielectric constant κ 3% low and 37% (76 cases); Tauc gap 13% low and 23% (31 cases, and 1 with no value). Over amorphous materials of all sorts, they were 1% high and 2% for 50 bond lengths, and 1% high and 13% for 53 coordination numbers. No formation energy or thermal conductivity was compared.", "properties": {"density": {"bar": "met", "least_change_taken_as_resolved": "12%"}, "Young's modulus": {"bar": "missed, with an error in a change of 21% (23% among films), against a bar of 11% and 64% for predicting no change", "least_change_taken_as_resolved": "26%"}, "refractive index": {"bar": "missed, with an error in a change of 4.1% among films, against a bar of 3.5% and 19% for predicting no change", "least_change_taken_as_resolved": "7%"}, "dielectric constant κ": {"bar": "missed, with an error in a change of 37% (45% among films), against a bar of 15% and 90% for predicting no change", "least_change_taken_as_resolved": "57%"}, "Tauc gap": {"bar": "missed, with an error in a change of 23%, against a bar of 9% and 39% for predicting no change", "least_change_taken_as_resolved": "26%"}, "mean bond length": {"bar": "missed, with an error in a change of 2.7% among films, against a bar of 2% and 22% for predicting no change", "least_change_taken_as_resolved": "4%"}, "mean coordination number": {"bar": "missed, with an error in a change of 13% (15% among films), against a bar of 10% and 69% for predicting no change", "least_change_taken_as_resolved": "17%"}}}, "atoms_in_the_cell": {"Al": 5, "Hf": 17, "La": 5, "O": 65, "Ti": 8}, "density_g_per_cm3": 7.008, "youngs_modulus_gpa": 117.75, "mean_coordination": 6.086, "mean_bond_length_angstrom": 2.102, "formation_energy_ev_per_atom": -3.58, "bulk_modulus_gpa": 118.943, "shear_modulus_gpa": 44.101, "failures": [], "structure_from_the_learned_potential": {"cubic_cell_side_angstrom": 10.811, "positions_angstrom": {"Al": [[7.677, 10.042, 1.072], [6.964, 8.72, 8.923], [4.678, 0.136, 8.726], [5.467, 9.795, 6.248], [1.108, 4.114, 6.692]], "Hf": [[0.275, 2.96, 2.175], [5.239, 1.097, 3.535], [1.78, 8.124, 2.278], [5.885, 6.413, 1.18], [7.493, 9.159, 3.898], [1.847, 0.788, 7.796], [5.433, 3.193, 9.91], [4.858, 9.442, 1.502], [0.917, 6.105, 8.944], [5.337, 5.904, 8.275], [10.481, 10.058, 0.992], [4.627, 2.539, 6.885], [2.97, 8.474, 9.808], [8.275, 3.683, 7.092], [3.105, 4.825, 0.87], [7.865, 3.289, 2.107], [3.053, 7.175, 6.254]], "La": [[8.473, 0.802, 9.0], [5.617, 4.838, 4.426], [9.397, 6.559, 2.238], [2.667, 1.137, 0.356], [9.875, 1.24, 5.189]], "O": [[9.553, 3.718, 0.736], [1.028, 4.044, 8.522], [2.925, 6.426, 4.45], [10.209, 3.636, 6.384], [1.441, 8.571, 5.813], [8.688, 7.476, 4.412], [8.81, 9.184, 2.109], [7.85, 5.53, 6.102], [10.714, 10.684, 7.435], [0.862, 2.0, 3.88], [7.428, 5.119, 2.733], [4.622, 0.565, 6.823], [4.317, 10.076, 10.351], [4.39, 0.614, 1.794], [8.718, 0.486, 0.543], [6.317, 2.68, 3.161], [4.756, 5.963, 6.35], [2.805, 9.986, 8.41], [10.271, 9.839, 9.889], [5.77, 9.648, 8.044], [3.895, 7.353, 8.336], [4.321, 7.704, 0.563], [7.72, 6.116, 0.292], [0.446, 7.129, 3.768], [6.214, 10.638, 4.799], [10.694, 4.755, 3.072], [2.377, 2.59, 6.782], [1.584, 5.89, 7.016], [2.096, 6.2, 1.974], [7.071, 3.359, 0.256], [1.799, 4.101, 5.063], [3.306, 0.665, 4.053], [9.262, 2.311, 3.093], [0.667, 1.542, 9.326], [3.504, 1.567, 8.918], [6.56, 10.491, 2.357], [3.487, 9.081, 2.987], [5.042, 5.378, 10.353], [9.886, 7.768, 6.698], [0.536, 1.033, 1.361], [6.854, 9.125, 10.648], [3.926, 9.017, 5.691], [6.966, 7.138, 8.148], [8.326, 1.708, 6.835], [0.059, 8.032, 1.23], [4.048, 3.047, 0.45], [6.708, 8.417, 5.714], [4.26, 2.758, 4.86], [7.09, 4.518, 8.73], [6.257, 7.964, 2.497], [1.982, 9.449, 0.638], [0.947, 9.59, 3.57], [9.269, 9.861, 4.734], [4.686, 5.249, 2.189], [2.301, 3.781, 2.608], [6.037, 1.445, 9.071], [9.945, 5.573, 9.656], [6.35, 3.357, 6.283], [1.038, 8.089, 8.824], [1.658, 0.492, 5.749], [2.347, 6.185, 10.238], [4.514, 4.002, 8.272], [1.336, 3.547, 0.348], [8.456, 9.302, 8.212], [9.148, 3.13, 9.001]], "Ti": [[10.587, 8.41, 4.907], [8.371, 4.686, 10.156], [2.358, 2.172, 4.839], [10.336, 9.12, 8.183], [0.101, 3.188, 9.798], [2.508, 9.885, 4.671], [8.068, 7.264, 6.347], [1.631, 5.277, 3.635]]}}, "structure_relaxed_by_dft": {"cubic_cell_side_angstrom": 10.78, "positions_angstrom": {"Al": [[7.696, 10.045, 1.101], [6.939, 8.694, 8.919], [4.613, 0.096, 8.678], [5.44, 9.75, 6.231], [1.148, 4.098, 6.677]], "Hf": [[0.26, 2.953, 2.186], [5.221, 1.091, 3.532], [1.811, 8.056, 2.294], [5.87, 6.356, 1.227], [7.469, 9.131, 3.903], [1.859, 0.755, 7.746], [5.415, 3.209, 9.877], [4.893, 9.416, 1.474], [0.893, 6.105, 8.883], [5.31, 5.887, 8.228], [10.498, 10.009, 1.021], [4.672, 2.477, 6.926], [2.948, 8.421, 9.799], [8.265, 3.682, 7.101], [3.076, 4.802, 0.851], [7.826, 3.277, 2.084], [3.041, 7.176, 6.22]], "La": [[8.431, 0.798, 8.997], [5.572, 4.778, 4.416], [9.372, 6.524, 2.231], [2.672, 1.118, 0.358], [9.854, 1.239, 5.196]], "O": [[9.511, 3.837, 0.793], [1.064, 4.041, 8.508], [2.874, 6.51, 4.372], [10.21, 3.631, 6.386], [1.431, 8.56, 5.785], [8.652, 7.444, 4.414], [8.818, 9.151, 2.113], [7.837, 5.498, 6.103], [10.692, 10.658, 7.399], [0.84, 2.046, 3.911], [7.322, 5.129, 2.669], [4.499, 0.501, 6.788], [4.315, 10.027, 10.312], [4.44, 0.611, 1.755], [8.728, 0.525, 0.57], [6.283, 2.679, 3.149], [4.727, 5.953, 6.3], [2.815, 9.934, 8.394], [10.252, 9.82, 9.874], [5.762, 9.626, 8.02], [3.876, 7.328, 8.3], [4.288, 7.664, 0.591], [7.688, 6.125, 0.276], [0.43, 7.1, 3.764], [6.192, 10.613, 4.812], [10.647, 4.722, 3.155], [2.366, 2.573, 6.781], [1.573, 5.886, 6.971], [2.004, 6.122, 1.942], [7.074, 3.278, 0.225], [1.9, 4.111, 5.066], [3.255, 0.683, 3.955], [9.215, 2.3, 3.082], [0.686, 1.516, 9.286], [3.479, 1.553, 8.898], [6.577, 10.471, 2.388], [3.499, 9.074, 2.963], [5.029, 5.356, 10.335], [9.853, 7.74, 6.696], [0.55, 1.041, 1.384], [6.839, 9.166, 10.636], [3.916, 8.978, 5.649], [6.943, 7.117, 8.143], [8.331, 1.707, 6.844], [0.087, 7.976, 1.233], [4.03, 3.036, 0.451], [6.679, 8.392, 5.706], [4.292, 2.686, 4.885], [7.059, 4.504, 8.713], [6.261, 7.945, 2.486], [1.961, 9.416, 0.645], [0.947, 9.554, 3.524], [9.249, 9.833, 4.721], [4.605, 5.232, 2.209], [2.273, 3.738, 2.605], [5.971, 1.52, 8.854], [9.86, 5.613, 9.528], [6.363, 3.334, 6.281], [1.047, 8.084, 8.781], [1.675, 0.48, 5.705], [2.322, 6.181, 10.19], [4.476, 4.002, 8.237], [1.314, 3.542, 0.353], [8.426, 9.285, 8.207], [9.14, 3.122, 9.006]], "Ti": [[10.552, 8.382, 4.898], [8.358, 4.701, 10.129], [2.369, 2.171, 4.831], [10.3, 9.105, 8.172], [0.137, 3.153, 9.746], [2.514, 9.865, 4.612], [8.045, 7.235, 6.331], [1.61, 5.259, 3.635]]}}, "run_times": ["melt and quench on the learned potential PET-MAD-S 1.6 (with VASP's single points, to correct its pressure), 6 runs (100 to 102 atoms): 7,456 to 8,386 s each on 4 vCPUs (AMD EPYC).", "r²SCAN+rVV10 relaxation in VASP, 6 runs (100 to 102 atoms): 402 to 1,890 s each on 16 vCPUs (AMD EPYC, Intel Xeon).", "r²SCAN response to a field in VASP, 4 runs (100 to 102 atoms): 2,448 to 4,290 s each on 16 vCPUs (AMD EPYC).", "r²SCAN+rVV10 force constants in VASP, 4 runs (100 to 102 atoms): 914 to 1,208 s each on 16 vCPUs (AMD EPYC).", "r²SCAN+rVV10 elastic constants in VASP, 6 runs (100 to 102 atoms): 1,167 to 3,709 s each on 16 vCPUs (AMD EPYC, Intel Xeon).", "HSE06 levels in VASP, 4 runs (100 to 102 atoms): 243 to 619 s each on 16 vCPUs (AMD EPYC).", "r²SCAN optical spectrum in VASP, 4 runs (100 to 102 atoms): 1,079 to 1,253 s each on 16 vCPUs (AMD EPYC).", "r²SCAN response to a field in VASP (again, by damped steps, as the Born charges had missed their sum rule) (100 atoms): 2,214 s on 16 vCPUs (AMD EPYC)."]}